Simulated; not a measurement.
{"material": "amorphous P₂Si₂O₉ on Ge₇Sn", "family": "amorphous insulators on silicon, germanium and other cubic channels", "design": {"channel": "Ge7Sn", "host": "Si", "guest": "P", "share": 0.5, "nitrogen": 0}, "what": "one periodic stack of amorphous P₂Si₂O₉ and Ge₇Sn(001), with two interfaces", "formula": "Sn12Ge76O115P22Si22", "method": "A stack is periodic, with two abrupt interfaces on Ge₇Sn(001), and has no native oxide, interlayer, hydrogen or fixed charge. The insulator has just enough extra anions to take the electrons of the faces' cut bonds. The channel is an unstrained, ordered cell of eight atoms, and not a random alloy. The insulator was melted and quenched between the faces by the learned potential PET-MAD, with every mass set to 25 u, under restraints that keep the channel whole, its back bonds free of anions, the anions apart and the film unpolarised. Then r²SCAN relaxed it for up to about eight steps at one k-point, with the channel's inner planes held, and lined up the two sides by the potentials at their atoms. The insulator's edges are medians over 6 cells of the glass alone, which PET-MAD quenched and r²SCAN relaxed. They are from PBE0 with 1/ε∞ of exact exchange, in one snapshot of PET-MAD's zero-point and 300 K vibrations. The channel's edges are HSE06's at r²SCAN's lattice, with the valence edge raised as spin–orbit coupling raises r²SCAN's. The code is our DFT code, but for the channel's lattice and spin–orbit shift and the glass's ε∞, which are VASP's.", "check_against_measurements": {"summary": "This method failed its check, against internal photoemission from one group on 12 channels and photoemission from seven groups on silicon. Between channels, a change in the insulator's conduction edge over the channel's valence edge was 0.68 eV off (root mean square), where 0.5 was allowed and predicting no change gives 0.70. A change of insulator was 0.69 eV off for electrons, against 0.64, and 0.87 for holes, against 0.92. Without silica, both were about twice as far off as predicting no change. Against internal photoemission, the conduction edges of insulators other than silica lay 0.5 eV too low on silicon, on average, and 0.5 eV too high on germanium. Barriers for holes were 0.7 eV too high on average, and Al₂O₃'s and HfO₂'s on silicon 0.9 to 2.3 eV too high. Nine of the alloy channels weren't compared, SiGe among them. The channel's gap, which the barrier for electrons subtracts, is unchecked, as are the density, the permittivity and the bonds.", "properties": {}}, "caveats": ["The potential feels no long-range field, and it sets where the ions near the interface end up, and so the interface's dipole. Melting eight pairs again in r²SCAN moved their mean barriers by up to 0.7 eV, and the standard errors leave that out.", "A stack has a gap if r²SCAN gives it over 0.3 eV at its one k-point. The others are averaged in, and the mean is unsound if they are the majority.", "By our own rule, a cell is partly crystallised if its cations' strongest Bragg peak is over half a perfect crystal's. Glassy ones have 0.15 to 0.4 of it, and some lie between.", "The hybrid's gaps of these glasses can miss those of real films by about 2 eV either way. Silica's is 9.9 eV against a measured 8.9 (Afanas'ev and Stesmans, 2000)."], "caution": "Some of these results are doubtful; see the notes after them.", "this_stack": {"electron_barrier_ev": null, "hole_barrier_ev": null, "r2scan_gap_at_one_k_point_ev": 0.256}, "mean_of_all_stacks": {"electron_barrier_ev": null, "hole_barrier_ev": null, "percent_with_a_gap": 40.0}, "partly_crystallised": false, "strongest_bragg_peak_of_the_cations": 0.257, "mean_atom_of_the_channel_faces": {"bonds_to_insulator_anions": 2.125, "bonds_to_insulator_cations": 0.0, "bonds_along_the_face": 0.125, "share_with_under_four_bonds": 0.062}, "largest_force_left_ev_angstrom": 0.786, "quench_ps": 13.8, "structure_from_learned_potential": {"lattice_angstrom": [[11.592, 0.0, 0.0], [0.0, 11.592, 0.0], [0.0, 0.0, 35.812]], "sites_fractional": [["Ge", 0.0206, 0.965, 0.405], ["Ge", 0.2857, 0.2898, 0.4211], ["Ge", 0.0416, 0.5635, 0.402], ["Ge", 0.2014, 0.7163, 0.4001], ["Ge", 0.543, 0.9616, 0.4096], ["Ge", 0.6896, 0.2078, 0.4017], ["Ge", 0.5022, 0.486, 0.408], ["Ge", 0.7615, 0.8334, 0.4216], ["Ge", 0.1316, 0.3872, 0.3726], ["Sn", 0.3747, 0.1361, 0.3717], ["Ge", 0.1229, 0.8596, 0.3566], ["Sn", 0.3796, 0.6278, 0.3675], ["Ge", 0.6206, 0.3723, 0.3634], ["Sn", 0.885, 0.1233, 0.3726], ["Ge", 0.6476, 0.8588, 0.3598], ["Sn", 0.8561, 0.6457, 0.3682], ["Ge", 0.0067, 0.26, 0.3283], ["Ge", 0.2514, 0.9977, 0.3253], ["Ge", 0.9927, 0.7445, 0.3202], ["Ge", 0.2506, 0.4962, 0.3251], ["Ge", 0.4992, 0.2524, 0.3228], ["Ge", 0.7579, 0.0042, 0.324], ["Ge", 0.5052, 0.7509, 0.323], ["Ge", 0.7493, 0.4959, 0.325], ["Ge", 0.125, 0.125, 0.2846], ["Ge", 0.375, 0.375, 0.2846], ["Ge", 0.125, 0.625, 0.2846], ["Ge", 0.375, 0.875, 0.2846], ["Ge", 0.625, 0.125, 0.2846], ["Ge", 0.875, 0.375, 0.2846], ["Ge", 0.625, 0.625, 0.2846], ["Ge", 0.875, 0.875, 0.2846], ["Ge", 0.0041, 0.9959, 0.2454], ["Ge", 0.2459, 0.2541, 0.2454], ["Ge", 0.0041, 0.4959, 0.2454], ["Ge", 0.2459, 0.7541, 0.2454], ["Ge", 0.5041, 0.9959, 0.2454], ["Ge", 0.7459, 0.2541, 0.2454], ["Ge", 0.5041, 0.4959, 0.2454], ["Ge", 0.7459, 0.7541, 0.2454], ["Ge", 0.125, 0.375, 0.2036], ["Sn", 0.375, 0.125, 0.2036], ["Ge", 0.125, 0.875, 0.2036], ["Sn", 0.375, 0.625, 0.2036], ["Ge", 0.625, 0.375, 0.2036], ["Sn", 0.875, 0.125, 0.2036], ["Ge", 0.625, 0.875, 0.2036], ["Sn", 0.875, 0.625, 0.2036], ["Ge", 0.0041, 0.2541, 0.1618], ["Ge", 0.2459, 0.9959, 0.1618], ["Ge", 0.0041, 0.7541, 0.1618], ["Ge", 0.2459, 0.4959, 0.1618], ["Ge", 0.5041, 0.2541, 0.1618], ["Ge", 0.7459, 0.9959, 0.1618], ["Ge", 0.5041, 0.7541, 0.1618], ["Ge", 0.7459, 0.4959, 0.1618], ["Ge", 0.125, 0.125, 0.1227], ["Ge", 0.375, 0.375, 0.1227], ["Ge", 0.125, 0.625, 0.1227], ["Ge", 0.375, 0.875, 0.1227], ["Ge", 0.625, 0.125, 0.1227], ["Ge", 0.875, 0.375, 0.1227], ["Ge", 0.625, 0.625, 0.1227], ["Ge", 0.875, 0.875, 0.1227], ["Ge", 0.0056, 0.9932, 0.0846], ["Ge", 0.2467, 0.2535, 0.0781], ["Ge", 0.0109, 0.489, 0.0832], ["Ge", 0.2401, 0.756, 0.0816], ["Ge", 0.4986, 0.0038, 0.0814], ["Ge", 0.7495, 0.2515, 0.0844], ["Ge", 0.4925, 0.5045, 0.084], ["Ge", 0.7496, 0.7532, 0.0828], ["Ge", 0.1365, 0.3922, 0.0362], ["Sn", 0.3723, 0.1221, 0.0287], ["Ge", 0.1263, 0.8887, 0.0384], ["Sn", 0.3423, 0.6063, 0.0377], ["Ge", 0.6215, 0.3771, 0.0488], ["Sn", 0.8727, 0.1139, 0.0423], ["Ge", 0.6226, 0.8773, 0.0439], ["Sn", 0.8864, 0.6212, 0.0406], ["Ge", 0.0016, 0.2548, 0.9986], ["Ge", 0.2865, 0.9482, 0.9837], ["Ge", 0.9651, 0.7882, 0.9979], ["Ge", 0.274, 0.4847, 0.9717], ["Ge", 0.5408, 0.255, 0.9992], ["Ge", 0.7543, 0.9788, 0.9902], ["Ge", 0.5249, 0.7173, 0.0058], ["Ge", 0.7249, 0.504, 0.0047], ["P", 0.2928, 0.3177, 0.5603], ["O", 0.3758, 0.2463, 0.7658], ["Si", 0.5947, 0.4258, 0.6644], ["O", 0.2574, 0.235, 0.7051], ["O", 0.5688, 0.2936, 0.8707], ["P", 0.0189, 0.7758, 0.9125], ["O", 0.978, 0.6711, 0.6662], ["O", 0.8785, 0.8228, 0.5068], ["O", 0.9858, 0.5505, 0.4492], ["P", 0.9199, 0.7329, 0.8385], ["O", 0.6554, 0.6407, 0.011], ["P", 0.4886, 0.8, 0.7406], ["Si", 0.6232, 0.9414, 0.8666], ["O", 0.543, 0.7778, 0.9588], ["P", 0.5481, 0.5139, 0.81], ["O", 0.3203, 0.2042, 0.4656], ["O", 0.103, 0.8376, 0.6907], ["O", 0.4662, 0.9003, 0.7179], ["O", 0.3184, 0.5188, 0.7219], ["O", 0.1475, 0.5591, 0.4941], ["Si", 0.4539, 0.5463, 0.7286], ["O", 0.4539, 0.4663, 0.8377], ["O", 0.4655, 0.5605, 0.9681], ["O", 0.529, 0.2431, 0.4803], ["O", 0.4926, 0.907, 0.5141], ["O", 0.7306, 0.3851, 0.6713], ["P", 0.8253, 0.8006, 0.543], ["O", 0.8341, 0.6686, 0.555], ["O", 0.6727, 0.0861, 0.5001], ["P", 0.8452, 0.9178, 0.6169], ["Si", 0.5059, 0.4085, 0.6035], ["O", 0.1166, 0.767, 0.6227], ["O", 0.5428, 0.4756, 0.7032], ["O", 0.9537, 0.5044, 0.5156], ["O", 0.032, 0.2504, 0.8035], ["O", 0.3471, 0.3356, 0.8895], ["Si", 0.6585, 0.6257, 0.4706], ["O", 0.6144, 0.7825, 0.7605], ["O", 0.5912, 0.5088, 0.6278], ["O", 0.0167, 0.6905, 0.8113], ["P", 0.3768, 0.9702, 0.524], ["O", 0.3874, 0.9732, 0.4217], ["P", 0.1036, 0.1331, 0.8038], ["O", 0.8737, 0.0528, 0.613], ["O", 0.9171, 0.0888, 0.8706], ["O", 0.3284, 0.6313, 0.5318], ["O", 0.2853, 0.2006, 0.974], ["O", 0.5197, 0.4763, 0.9067], ["Si", 0.6179, 0.1991, 0.8422], ["O", 0.7411, 0.6983, 0.4423], ["P", 0.1078, 0.5838, 0.8133], ["Si", 0.8911, 0.9542, 0.8726], ["Si", 0.8502, 0.2143, 0.8706], ["O", 0.4192, 0.1034, 0.5194], ["P", 0.042, 0.7905, 0.659], ["O", 0.947, 0.877, 0.6428], ["O", 0.1511, 0.7819, 0.9081], ["O", 0.9081, 0.8745, 0.4254], ["O", 0.1966, 0.3655, 0.7585], ["O", 0.5434, 0.8893, 0.9003], ["O", 0.0345, 0.0296, 0.7995], ["O", 0.2048, 0.6086, 0.9472], ["O", 0.2538, 0.7996, 0.9702], ["O", 0.5083, 0.334, 0.6446], ["O", 0.7972, 0.2235, 0.5798], ["O", 0.5616, 0.6439, 0.822], ["Si", 0.5661, 0.7961, 0.5304], ["P", 0.7946, 0.166, 0.6201], ["P", 0.1967, 0.1544, 0.9469], ["O", 0.4688, 0.6825, 0.7193], ["Si", 0.4666, 0.386, 0.875], ["O", 0.3984, 0.3915, 0.4283], ["O", 0.8781, 0.2497, 0.6427], ["O", 0.8741, 0.3039, 0.9741], ["O", 0.834, 0.0771, 0.96], ["O", 0.884, 0.8695, 0.5763], ["O", 0.8381, 0.8548, 0.9812], ["P", 0.2522, 0.2465, 0.7452], ["O", 0.9001, 0.3116, 0.7111], ["O", 0.1275, 0.6252, 0.5656], ["O", 0.3596, 0.7243, 0.9107], ["O", 0.9696, 0.8983, 0.9075], ["Si", 0.0359, 0.5399, 0.6674], ["O", 0.713, 0.2981, 0.515], ["O", 0.1787, 0.1389, 0.8395], ["P", 0.0396, 0.4829, 0.4827], ["O", 0.1881, 0.0195, 0.9518], ["O", 0.8056, 0.6861, 0.8327], ["O", 0.3674, 0.2234, 0.8349], ["O", 0.6635, 0.2102, 0.974], ["O", 0.7924, 0.446, 0.5615], ["O", 0.55, 0.2035, 0.8022], ["Si", 0.7886, 0.2089, 0.954], ["Si", 0.8291, 0.5448, 0.5327], ["O", 0.5814, 0.5359, 0.4467], ["O", 0.2218, 0.2149, 0.5575], ["O", 0.2265, 0.4315, 0.5501], ["O", 0.4165, 0.957, 0.9511], ["O", 0.9317, 0.4509, 0.6569], ["O", 0.6322, 0.9761, 0.9564], ["Si", 0.7208, 0.3261, 0.5605], ["Si", 0.2699, 0.9293, 0.4455], ["O", 0.4265, 0.7844, 0.781], ["P", 0.4194, 0.1643, 0.7991], ["P", 0.2559, 0.7246, 0.9334], ["O", 0.5534, 0.1183, 0.4028], ["O", 0.5942, 0.334, 0.5759], ["O", 0.2199, 0.1728, 0.9052], ["Si", 0.2087, 0.5626, 0.5351], ["O", 0.6684, 0.4743, 0.9569], ["P", 0.6641, 0.2055, 0.4883], ["O", 0.5779, 0.7117, 0.4946], ["O", 0.7569, 0.9288, 0.8792], ["O", 0.3248, 0.9437, 0.5595], ["Si", 0.5533, 0.7691, 0.8022], ["Si", 0.0409, 0.3489, 0.8357], ["O", 0.9391, 0.3192, 0.8649], ["P", 0.5323, 0.8994, 0.9429], ["O", 0.0745, 0.2045, 0.9553], ["O", 0.6546, 0.4476, 0.8094], ["O", 0.1925, 0.601, 0.8427], ["O", 0.694, 0.8334, 0.5451], ["O", 0.1839, 0.1521, 0.7676], ["O", 0.5951, 0.8646, 0.8309], ["O", 0.1532, 0.5802, 0.7723], ["O", 0.7395, 0.5531, 0.4985], ["O", 0.2514, 0.7919, 0.441], ["O", 0.1333, 0.5447, 0.6347], ["Si", 0.2564, 0.245, 0.8652], ["O", 0.9322, 0.867, 0.8388], ["O", 0.0239, 0.4774, 0.8173], ["Si", 0.1922, 0.4923, 0.7384], ["O", 0.6553, 0.9282, 0.4422], ["O", 0.3848, 0.3175, 0.5231], ["O", 0.969, 0.6983, 0.8808], ["O", 0.1644, 0.348, 0.8554], ["O", 0.4788, 0.5201, 0.7724], ["O", 0.4877, 0.3495, 0.962], ["O", 0.4985, 0.739, 0.5644], ["O", 0.0962, 0.5076, 0.7063], ["O", 0.6824, 0.1443, 0.6361], ["O", 0.4005, 0.0415, 0.7944], ["P", 0.8589, 0.3475, 0.6748], ["P", 0.4082, 0.2165, 0.4971], ["Si", 0.4069, 0.6358, 0.5705], ["O", 0.7845, 0.2337, 0.9098], ["O", 0.7554, 0.2107, 0.8376], ["O", 0.3153, 0.6584, 0.6045], ["O", 0.2967, 0.9559, 0.4892], ["O", 0.7156, 0.2438, 0.4499], ["O", 0.153, 0.9975, 0.4321], ["O", 0.4664, 0.5137, 0.5735], ["P", 0.5366, 0.4678, 0.949], ["O", 0.0705, 0.3633, 0.4739], ["Si", 0.1764, 0.6486, 0.6077], ["O", 0.5919, 0.0736, 0.8606], ["O", 0.9899, 0.7238, 0.9501], ["O", 0.73, 0.8845, 0.6276], ["O", 0.373, 0.3371, 0.5928]]}, "structure_after_r2scan": {"lattice_angstrom": [[11.592, 0.0, 0.0], [0.0, 11.592, 0.0], [0.0, 0.0, 35.812]], "sites_fractional": [["Ge", 0.0069, 0.9649, 0.4061], ["Ge", 0.2874, 0.2874, 0.4157], ["Ge", 0.0379, 0.5699, 0.4021], ["Ge", 0.1977, 0.7188, 0.4], ["Ge", 0.5302, 0.966, 0.4138], ["Ge", 0.6839, 0.212, 0.4043], ["Ge", 0.4959, 0.4873, 0.4061], ["Ge", 0.7461, 0.8386, 0.4244], ["Ge", 0.126, 0.39, 0.3725], ["Sn", 0.3763, 0.1332, 0.3688], ["Ge", 0.1135, 0.8617, 0.3576], ["Sn", 0.3768, 0.6325, 0.3672], ["Ge", 0.6204, 0.3734, 0.3637], ["Sn", 0.8781, 0.1267, 0.374], ["Ge", 0.6411, 0.8657, 0.3622], ["Sn", 0.8494, 0.6487, 0.3693], ["Ge", 0.0058, 0.2597, 0.3283], ["Ge", 0.2469, 0.9947, 0.3251], ["Ge", 0.9891, 0.7413, 0.3202], ["Ge", 0.2501, 0.4961, 0.3251], ["Ge", 0.5009, 0.254, 0.3223], ["Ge", 0.7553, 0.0036, 0.3246], ["Ge", 0.5058, 0.7525, 0.3231], ["Ge", 0.7503, 0.4974, 0.3247], ["Ge", 0.125, 0.125, 0.2846], ["Ge", 0.375, 0.375, 0.2846], ["Ge", 0.125, 0.625, 0.2846], ["Ge", 0.375, 0.875, 0.2846], ["Ge", 0.625, 0.125, 0.2846], ["Ge", 0.875, 0.375, 0.2846], ["Ge", 0.625, 0.625, 0.2846], ["Ge", 0.875, 0.875, 0.2846], ["Ge", 0.0041, 0.9959, 0.2454], ["Ge", 0.2459, 0.2541, 0.2454], ["Ge", 0.0041, 0.4959, 0.2454], ["Ge", 0.2459, 0.7541, 0.2454], ["Ge", 0.5041, 0.9959, 0.2454], ["Ge", 0.7459, 0.2541, 0.2454], ["Ge", 0.5041, 0.4959, 0.2454], ["Ge", 0.7459, 0.7541, 0.2454], ["Ge", 0.125, 0.375, 0.2036], ["Sn", 0.375, 0.125, 0.2036], ["Ge", 0.125, 0.875, 0.2036], ["Sn", 0.375, 0.625, 0.2036], ["Ge", 0.625, 0.375, 0.2036], ["Sn", 0.875, 0.125, 0.2036], ["Ge", 0.625, 0.875, 0.2036], ["Sn", 0.875, 0.625, 0.2036], ["Ge", 0.0041, 0.2541, 0.1618], ["Ge", 0.2459, 0.9959, 0.1618], ["Ge", 0.0041, 0.7541, 0.1618], ["Ge", 0.2459, 0.4959, 0.1618], ["Ge", 0.5041, 0.2541, 0.1618], ["Ge", 0.7459, 0.9959, 0.1618], ["Ge", 0.5041, 0.7541, 0.1618], ["Ge", 0.7459, 0.4959, 0.1618], ["Ge", 0.125, 0.125, 0.1227], ["Ge", 0.375, 0.375, 0.1227], ["Ge", 0.125, 0.625, 0.1227], ["Ge", 0.375, 0.875, 0.1227], ["Ge", 0.625, 0.125, 0.1227], ["Ge", 0.875, 0.375, 0.1227], ["Ge", 0.625, 0.625, 0.1227], ["Ge", 0.875, 0.875, 0.1227], ["Ge", 0.0129, 0.9897, 0.0847], ["Ge", 0.2516, 0.2507, 0.0799], ["Ge", 0.0086, 0.4928, 0.0831], ["Ge", 0.2408, 0.7516, 0.0822], ["Ge", 0.4994, 0.0031, 0.0837], ["Ge", 0.7497, 0.2527, 0.085], ["Ge", 0.4904, 0.504, 0.0846], ["Ge", 0.7505, 0.7498, 0.0836], ["Ge", 0.1512, 0.3997, 0.041], ["Sn", 0.3812, 0.1227, 0.0317], ["Ge", 0.1384, 0.8876, 0.039], ["Sn", 0.3322, 0.5948, 0.0386], ["Ge", 0.6198, 0.3775, 0.0503], ["Sn", 0.887, 0.1242, 0.0446], ["Ge", 0.6322, 0.8872, 0.0474], ["Sn", 0.8866, 0.624, 0.039], ["Ge", 0.0118, 0.2704, 0.0013], ["Ge", 0.2925, 0.9566, 0.9855], ["Ge", 0.979, 0.7929, 0.0018], ["Ge", 0.2812, 0.4842, 0.9493], ["Ge", 0.5444, 0.2564, 0.0008], ["Ge", 0.7708, 0.9892, 0.9967], ["Ge", 0.5064, 0.7398, 0.0147], ["Ge", 0.7076, 0.5204, 0.0098], ["P", 0.2787, 0.3004, 0.5666], ["O", 0.3598, 0.2637, 0.7718], ["Si", 0.5895, 0.4311, 0.6689], ["O", 0.2539, 0.2545, 0.7089], ["O", 0.5462, 0.2877, 0.8763], ["P", 0.0303, 0.8028, 0.9146], ["O", 0.9473, 0.6747, 0.6702], ["O", 0.8411, 0.8357, 0.5074], ["O", 0.9959, 0.5698, 0.4508], ["P", 0.9288, 0.7632, 0.8414], ["O", 0.6139, 0.6345, 0.0215], ["P", 0.5092, 0.8157, 0.7469], ["Si", 0.6314, 0.9446, 0.8722], ["O", 0.5386, 0.78, 0.9656], ["P", 0.5441, 0.5168, 0.8102], ["O", 0.303, 0.2173, 0.4633], ["O", 0.0737, 0.8504, 0.6835], ["O", 0.5063, 0.9228, 0.7265], ["O", 0.3096, 0.5465, 0.7239], ["O", 0.1357, 0.5051, 0.4983], ["Si", 0.4467, 0.5697, 0.7304], ["O", 0.4503, 0.4698, 0.8381], ["O", 0.4341, 0.5395, 0.9626], ["O", 0.5082, 0.2599, 0.4831], ["O", 0.4651, 0.9074, 0.5145], ["O", 0.7125, 0.3757, 0.6847], ["P", 0.7919, 0.8075, 0.5436], ["O", 0.8145, 0.6776, 0.5559], ["O", 0.6464, 0.0962, 0.5005], ["P", 0.8006, 0.9251, 0.6173], ["Si", 0.4942, 0.4089, 0.6093], ["O", 0.0556, 0.7644, 0.6173], ["O", 0.5356, 0.5035, 0.704], ["O", 0.9312, 0.5199, 0.5142], ["O", 0.0231, 0.2955, 0.8063], ["O", 0.3312, 0.3764, 0.896], ["Si", 0.6364, 0.6297, 0.4709], ["O", 0.6313, 0.7761, 0.766], ["O", 0.613, 0.4905, 0.6291], ["O", 0.0322, 0.726, 0.816], ["P", 0.3526, 0.9754, 0.525], ["O", 0.378, 0.9726, 0.4283], ["P", 0.0824, 0.1722, 0.8063], ["O", 0.839, 0.0583, 0.6168], ["O", 0.918, 0.1184, 0.8762], ["O", 0.3057, 0.595, 0.537], ["O", 0.2886, 0.2226, 0.9752], ["O", 0.5329, 0.4792, 0.9054], ["Si", 0.6022, 0.1981, 0.8474], ["O", 0.7227, 0.7019, 0.444], ["P", 0.1096, 0.6098, 0.8153], ["Si", 0.898, 0.9823, 0.8772], ["Si", 0.8371, 0.2357, 0.875], ["O", 0.3974, 0.1057, 0.5155], ["P", 0.0001, 0.7943, 0.6565], ["O", 0.8907, 0.8694, 0.6448], ["O", 0.1602, 0.8114, 0.9054], ["O", 0.8941, 0.8779, 0.4277], ["O", 0.1911, 0.3909, 0.7609], ["O", 0.5617, 0.8907, 0.9073], ["O", 0.0037, 0.0757, 0.803], ["O", 0.2316, 0.6265, 0.9337], ["O", 0.2661, 0.8098, 0.9666], ["O", 0.4851, 0.3514, 0.6521], ["O", 0.7758, 0.2343, 0.5832], ["O", 0.5668, 0.6421, 0.8258], ["Si", 0.5325, 0.7928, 0.5301], ["P", 0.7669, 0.1764, 0.6231], ["P", 0.2015, 0.1698, 0.9495], ["O", 0.4662, 0.7074, 0.7244], ["Si", 0.4569, 0.394, 0.8762], ["O", 0.387, 0.3971, 0.4258], ["O", 0.8533, 0.2538, 0.6469], ["O", 0.8804, 0.3149, 0.978], ["O", 0.8466, 0.0863, 0.9631], ["O", 0.8448, 0.8811, 0.577], ["O", 0.8514, 0.862, 0.9876], ["P", 0.2407, 0.2693, 0.7486], ["O", 0.8962, 0.3011, 0.7154], ["O", 0.0949, 0.6074, 0.5645], ["O", 0.3736, 0.7709, 0.9039], ["O", 0.978, 0.9249, 0.9117], ["Si", 0.0105, 0.5465, 0.6706], ["O", 0.6948, 0.3047, 0.5174], ["O", 0.1598, 0.1749, 0.8417], ["P", 0.0119, 0.4772, 0.482], ["O", 0.1989, 0.0351, 0.9537], ["O", 0.8172, 0.7127, 0.8338], ["O", 0.3508, 0.2613, 0.8415], ["O", 0.677, 0.2089, 0.9824], ["O", 0.7782, 0.4539, 0.5626], ["O", 0.529, 0.2091, 0.8084], ["Si", 0.7964, 0.2164, 0.9587], ["Si", 0.8087, 0.554, 0.5333], ["O", 0.5669, 0.5353, 0.4468], ["O", 0.2146, 0.1931, 0.5654], ["O", 0.1992, 0.4102, 0.5631], ["O", 0.4339, 0.971, 0.9578], ["O", 0.9064, 0.4538, 0.6644], ["O", 0.6478, 0.9719, 0.9637], ["Si", 0.7025, 0.3367, 0.5624], ["Si", 0.2547, 0.9281, 0.4477], ["O", 0.4463, 0.806, 0.7872], ["P", 0.3954, 0.1857, 0.8066], ["P", 0.2723, 0.7524, 0.9267], ["O", 0.5517, 0.121, 0.4053], ["O", 0.5736, 0.3471, 0.5761], ["O", 0.2206, 0.1904, 0.9075], ["Si", 0.1836, 0.5298, 0.54], ["O", 0.656, 0.5038, 0.961], ["P", 0.6425, 0.2168, 0.4898], ["O", 0.548, 0.7123, 0.4936], ["O", 0.7654, 0.952, 0.8846], ["O", 0.3082, 0.9571, 0.5621], ["Si", 0.5697, 0.7698, 0.8077], ["Si", 0.0217, 0.3843, 0.8413], ["O", 0.9122, 0.3501, 0.8669], ["P", 0.544, 0.9029, 0.9496], ["O", 0.0774, 0.2148, 0.958], ["O", 0.6462, 0.4445, 0.8073], ["O", 0.2063, 0.615, 0.841], ["O", 0.6588, 0.8266, 0.5469], ["O", 0.1624, 0.1805, 0.7699], ["O", 0.6142, 0.8597, 0.8379], ["O", 0.1383, 0.6021, 0.773], ["O", 0.7137, 0.5611, 0.501], ["O", 0.2388, 0.7903, 0.4425], ["O", 0.1, 0.5517, 0.6359], ["Si", 0.2347, 0.2738, 0.8697], ["O", 0.9399, 0.8972, 0.8429], ["O", 0.0152, 0.5149, 0.824], ["Si", 0.1829, 0.5153, 0.7394], ["O", 0.6395, 0.9284, 0.4469], ["O", 0.3493, 0.3157, 0.5247], ["O", 0.9725, 0.7261, 0.8839], ["O", 0.1377, 0.3753, 0.8659], ["O", 0.4711, 0.5358, 0.774], ["O", 0.5082, 0.3411, 0.9591], ["O", 0.461, 0.7338, 0.5631], ["O", 0.0844, 0.5213, 0.708], ["O", 0.6522, 0.1635, 0.6384], ["O", 0.3599, 0.0661, 0.8062], ["P", 0.8426, 0.3436, 0.6816], ["P", 0.3856, 0.2239, 0.4965], ["Si", 0.371, 0.6352, 0.5758], ["O", 0.7766, 0.2496, 0.9155], ["O", 0.7389, 0.2177, 0.8436], ["O", 0.2691, 0.6801, 0.6039], ["O", 0.2664, 0.9538, 0.4923], ["O", 0.6969, 0.2573, 0.4523], ["O", 0.1393, 0.9956, 0.4329], ["O", 0.4323, 0.5279, 0.5941], ["P", 0.5356, 0.4668, 0.9478], ["O", 0.9989, 0.3579, 0.4694], ["Si", 0.1329, 0.6516, 0.6059], ["O", 0.5816, 0.0702, 0.864], ["O", 0.0131, 0.7465, 0.9521], ["O", 0.6813, 0.9001, 0.6254], ["O", 0.3708, 0.3234, 0.595]]}, "definitions": "The barrier for holes is the channel's valence edge less the insulator's, and that for electrons is the insulator's conduction edge less the channel's. By our own rule, the glass's valence edge passes over one filled level for every 20 anions, which in oxides usually puts it 0.2 to 0.7 eV under the highest, and with nitrogen can put it further. Its conduction edge passes over up to as many empty levels that are spread over fewer than ten atoms.", "notes_on_the_results": {"caveats": ["The channel has next to no gap in this calculation, and any that the real one has would lower the barrier for electrons."], "why_null": "Most of this design's stacks have no gap, so charge can cross their interfaces and pin the line-up. The mean barriers are left null, as are those of each stack with no gap."}, "run_times": ["r²SCAN and HSE06 on the channel's crystal in our DFT code (8 atoms): 55 s on 16 vCPUs (Intel Xeon).", "melt, quench and vibrations of the glass with PET-MAD, 6 runs (117 atoms): 1,514 to 3,008 s each on 4 vCPUs (AMD EPYC, Intel Xeon).", "r²SCAN relaxation of the glass in our DFT code, 6 runs (117 atoms): 183 to 1,057 s each on 16 vCPUs (AMD EPYC).", "levels of the glass in our DFT code, once with HSE06 and twice with dielectric-dependent PBE0, 6 runs (117 atoms): 254 to 480 s each on 16 vCPUs (AMD EPYC).", "melt and quench of the insulator on the channel with PET-MAD, 10 runs (247 atoms): 591 to 1,438 s each on 16 vCPUs (AMD EPYC, Intel Xeon).", "r²SCAN relaxation of the stack in our DFT code, 10 runs (247 atoms): 266 to 717 s each on 16 vCPUs (AMD EPYC, Intel Xeon)."]}